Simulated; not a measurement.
{"formula": "BaCaHfZrO6", "space_group": "F-43m", "property": "refractive index and optical absorption", "method": {"name": "r²SCAN by independent particles, moved to HSE06's gap, without excitons, local fields, phonons or spin–orbit coupling", "program": "dft", "known_error": "In our tests on 54 crystals with direct gaps over 1.2 eV, it missed the refractive index measured below the gap by 3% on average, while Abbe numbers were about a quarter too high, and absorption near the edge was often only half the measured."}, "notes": ["The remaining notes are on the crystal's structure and ground state.", "The gap in r²SCAN is typically 20 to 30% too narrow, by our tests."], "structure": {"cell": {"a": 8.292}, "sites": [["Ba", "4a", 0, 0, 0], ["Ca", "4b", 0.5, 0.5, 0.5], ["Hf", "4c", 0.25, 0.25, 0.25], ["Zr", "4d", 0.75, 0.75, 0.75], ["O", "24g", 0.0009, 0.25, 0.25]], "relaxed_in": "r²SCAN", "starting_structure": "a calculated one from the Materials Project"}, "values": {"refractive_index_at_long_wavelengths": 2.0, "electronic_permittivity": 3.99, "refractive_index_at_589_nm": 2.04, "abbe_number": 37, "onset_of_direct_absorption_at_1_per_μm_eV": 5.26, "onset_above_band_gap_eV": 0.27, "onset_of_direct_absorption_at_10_per_μm_eV": 5.92, "direct_absorption_at_589_nm_per_μm": 0, "efficiency_of_an_ideal_solar_cell_0.5_μm_thick_by_direct_absorption_percent": 0.0}, "ground_state": {"method": "r²SCAN", "program": "dft", "energy_above_hull_meV_per_atom": 102, "magnetic_order": "none"}, "notes_on_the_results": {"notes": ["Every transition is moved up by 0.99 eV, which makes the least direct gap 4.99 eV, as in HSE06. That is also its band gap.", "The transition across r²SCAN's least direct gap, at Γ, is weak: its Kane energy 2|p|²/m is 0.02 eV, as a mean over polarisations. Several states lie at each end, and the Kane energy is summed over those at one end. The first transition at that point whose mean Kane energy is 1 eV or more lies 0.24 eV higher.", "Up to 12 eV, the mean ε₂, smoothed by 0.1 eV, has peaks of 7.0 at 7.6 eV, 5.8 at 10.2 eV and 4.7 at 11.6 eV.", "The onsets share the error of HSE06's gap. In our tests on crystals other than halides to which it gave 4 to 6 eV, HSE06 missed 14 measured band gaps by 0.4 eV on average, nearly always too narrow, and 28 edges of absorption by as much, either way."]}, "run_times": {"this_property": ["HSE06 single point (10 atoms, 4×4×4 k-mesh): 9 s on 16 vCPUs (AMD EPYC).", "r²SCAN single point with independent-particle optics (10 atoms, 5×5×5 k-mesh, 98 bands, k·p interpolation between the k-points): 26 s on 4 vCPUs (AMD EPYC).", "r²SCAN single point with independent-particle optics (10 atoms, 5×5×5 k-mesh, 1 k-point for the optics, 38 empty bands): 10 s on 4 vCPUs (AMD EPYC).", "Together these used 4.8 vCPU-minutes."]}}